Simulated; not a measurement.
{"formula": "CaLaMg2Ge2", "space_group": "P-3m1", "property": "Bader charges", "method": {"name": "r²SCAN, with Bader's analysis of the density", "program": "our DFT code", "known_error": "In our tests on over 100 crystals, our DFT code's and VASP's mean charges of an element differed by 0.01 e in the median, and by about 0.3 e at most, in perchlorates, where our DFT code's match a calculation with all the electrons."}, "notes": ["A Bader charge is not an oxidation state: in a salt it's usually smaller, and in an alloy it also counts how the atoms share the space.", "Our own script averages the atoms' charges, and gives any maximum of the density on a bond between two like atoms of a non-metal or metalloid to those atoms.", "Electrons between the atoms, as in an electride, count as an atom's unless the density has a maximum there."], "values": {"mean_charges_e": {"Ca": 1.26, "La": 1.3, "Mg": 1.4, "Ge": -2.68}, "mean_basin_volumes_Å3": {"Ca": 14.5, "La": 26.1, "Mg": 8.4, "Ge": 42.6}}, "structure": {"cell": {"a": 4.647, "c": 7.621}, "sites": [["Ca", "1a", 0, 0, 0], ["La", "1b", 0, 0, 0.5], ["Mg", "2d", "1/3", "2/3", 0.2134], ["Ge", "2d", "1/3", "2/3", 0.7616]], "relaxed_in": "r²SCAN", "starting_structure": "a calculated one from the Alexandria database"}, "ground_state": {"method": "r²SCAN", "program": "our DFT code", "energy_above_hull_meV_per_atom": 75, "magnetic_order": "none"}, "run_times": {"this_property": ["Our DFT code, r²SCAN single point with Bader charges (6 atoms, 756 k-points): 16 s on 4 vCPUs (AMD EPYC)."]}}